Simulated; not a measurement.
{"material": "amorphous SiO₂/largely crystalline HfO₂ with an oxide layer of 75% Sc and 25% Ga", "family": "dipole layers between amorphous silica and largely crystalline hafnia", "design": {"dopant": "Ga", "codopant": "Sc", "share": 75}, "added_cations_1e14_per_cm2": {"Ga": 1.81, "Sc": 5.44}, "method": "Learned potentials made this structure. NEP89 quenched the two films, and PET-MAD relaxed them, and then, with every mass set to 25 u, melted the middle of the stack at 5000 K, held it at 3200 K for 4.5 ps, cooled it to 1400 K in 9 ps and then to 100 K, and relaxed it. r²SCAN at 500 eV (PAW, Γ point, dipole correction) then relaxed it for up to 12 steps, towards 0.12 eV/Å. Atoms tagged 0 stayed where the potentials put them, and those tagged 2 moved as one body. The undoped stacks' and crystalline oxides' values were calculated beforehand in the DFT code, with the same PAW files. A threshold shift is the vacuum step of a blank, which is the same stack with a layer of HfO₂, less this stack's.", "check_against_measurements": "This method missed its check: for six elements, differences between mean shifts were 0.32 V off, where 0.25 was allowed and predicting no change gives 0.44. That supports a large change's direction, and not its size. The other quantities are unchecked. No measured shift was compared for Ga. Measured with Sc alone, in other stacks: −0.05 V for a whole film of its oxide, with fixed charge taken out (Adachi et al., ECS Transactions 11(4), 157, 2007).", "limits": "There is no silicon channel, gate metal or fixed charge, and the layer was put at the interface by hand. The potentials have no explicit long-range electrostatics. PET-MAD's energies favour large dipoles more than r²SCAN's do, so it probably exaggerates differences between layers. The slab's free faces can set its gap. The melt's height is fixed by an assumed volume for each oxide, which the added thickness mostly repeats.", "note": "This is one small glass. Its step scatters from glass to glass by 0.6 to 1.2 V, depending on the layer, so only the mean of many is a prediction. A state's shares are as the DFT code divides it among the atoms, and another division would give other shares.", "zero_of_the_shifts": "The blank only adds HfO₂ to HfO₂, which should shift nothing, yet its vacuum step lies 0.26 ± 0.05 V from that of the stack with no layer, for an unknown cause. So the zero of these shifts is unsure by about that much, and those from the blank were mostly more negative than the measured ones. This layer's mean shift is negative from the blank and positive from the stack with no layer, so the calculation doesn't show which way it moves a threshold.", "threshold_shift_of_all_cells_V": {"mean": -0.206, "standard_error": 0.065, "cells": 125, "mean_from_the_stack_with_no_layer": 0.062}, "r2SCAN": {"vacuum_step_hafnia_less_silica_eV": -0.008, "slab_gap_eV": 3.506, "highest_filled_state_shares": {"O": 0.94, "Si": 0.0, "Hf": 0.03, "Sc": 0.03, "Ga": 0.0}, "lowest_empty_state_shares": {"O": 0.59, "Si": 0.41, "Hf": 0.0, "Sc": 0.0, "Ga": 0.0}, "threshold_shift_V": -1.637, "largest_force_left_eV_per_angstrom": 0.103, "dopants": {"Ga": {"effective_coordination_number": 3.95, "oxygen_bond_angstrom": 1.874, "share_of_its_oxygens_on_Si": 0.43, "share_of_its_oxygens_on_Hf": 0.43}, "Sc": {"effective_coordination_number": 5.29, "oxygen_bond_angstrom": 2.11, "share_of_its_oxygens_on_Si": 0.29, "share_of_its_oxygens_on_Hf": 0.67}}, "Si_O_Si_bridges": 42, "oxygens_on_one_Si": 11, "O_O_bonds": 0}, "structure_from_the_learned_potentials": {"cell_angstrom": [10.5, 10.5, 29.0], "elements": "O Si Si O O Si Si O O Si O O Si O O O O O Si O O O O O O O O O Si O O Si O O O Si Si O O O Si O O O Si O O Si O O Si Si Si O Si O O O O Si O O Si Si Si O Si Si O O O O O O Hf O Hf Hf O O O O Hf Hf O Hf O O O O O O Hf Hf O O Hf Hf O O Hf O O Hf Hf O O O O Hf Hf O O Hf O O Hf O O O O O Hf O O Hf O Hf O Hf O O O O Hf O O O Hf O O O O Hf Sc O Sc O O O Sc Ga O O O Sc O Sc Sc O O Ga O O", "tags": "01110100000101101000111101010101000000001111011110100011100101011101100111221122212122111222121122112212222111121121112212121211122222121122112111111111111111111111", "positions_angstrom": [[0.079, 10.281, 7.802], [9.496, 9.113, 13.118], [6.403, 2.923, 13.34], [1.514, 3.456, 9.905], [1.404, 2.57, 7.598], [7.434, 2.58, 9.009], [5.028, 10.358, 7.166], [2.867, 2.865, 5.488], [10.083, 4.404, 7.822], [9.795, 4.608, 6.21], [2.537, 8.238, 8.57], [8.373, 3.538, 9.834], [1.362, 2.436, 5.976], [6.926, 6.047, 14.187], [5.766, 10.232, 11.091], [9.0, 10.304, 5.643], [5.354, 3.926, 14.091], [5.268, 10.115, 8.745], [1.043, 3.939, 8.398], [8.203, 4.44, 5.859], [8.007, 9.554, 9.443], [4.25, 5.583, 9.734], [1.724, 1.024, 10.989], [0.528, 9.314, 9.997], [4.459, 1.349, 6.862], [7.536, 3.621, 12.389], [0.972, 0.906, 5.586], [5.938, 7.815, 9.941], [0.024, 10.211, 6.164], [0.82, 6.198, 12.876], [4.045, 9.175, 6.633], [5.295, 1.296, 10.961], [6.815, 3.069, 7.642], [0.403, 8.743, 5.643], [2.076, 5.134, 8.003], [9.358, 0.05, 8.854], [3.682, 5.298, 8.225], [0.218, 3.483, 5.45], [10.279, 6.094, 5.76], [7.656, 1.917, 5.523], [5.398, 6.4, 10.635], [10.44, 10.287, 12.425], [7.008, 2.062, 14.599], [3.927, 1.925, 10.346], [0.621, 7.326, 6.383], [4.887, 6.63, 12.123], [2.632, 3.124, 12.335], [6.351, 9.378, 9.803], [2.502, 5.585, 17.815], [2.228, 7.192, 6.172], [0.423, 0.146, 10.964], [4.264, 2.882, 6.334], [7.805, 0.562, 6.388], [8.265, 0.832, 7.933], [7.959, 4.55, 11.125], [6.448, 1.823, 9.919], [6.709, 5.4, 10.591], [6.435, 10.212, 6.384], [4.238, 3.925, 7.591], [10.34, 6.589, 11.694], [4.31, 6.599, 7.471], [0.819, 6.83, 10.384], [3.308, 7.849, 7.181], [2.451, 2.482, 10.907], [1.065, 7.946, 9.252], [9.784, 0.978, 10.079], [7.058, 3.302, 6.071], [7.991, 5.81, 15.344], [5.52, 1.928, 12.416], [5.545, 3.432, 5.454], [0.199, 7.421, 7.968], [9.295, 5.385, 11.352], [9.742, 7.427, 19.899], [9.534, 5.675, 14.963], [4.206, 3.807, 22.025], [0.324, 3.81, 23.499], [5.529, 9.167, 19.437], [3.019, 7.514, 17.373], [5.621, 5.562, 21.542], [3.091, 5.556, 21.737], [2.766, 0.305, 23.547], [6.931, 8.305, 18.295], [6.869, 2.056, 23.125], [0.834, 5.638, 19.401], [8.343, 5.557, 21.737], [6.87, 9.055, 23.125], [6.969, 3.643, 19.74], [5.188, 4.674, 17.639], [4.789, 7.435, 15.963], [8.015, 7.305, 23.549], [5.574, 3.81, 23.497], [5.618, 2.06, 21.54], [3.312, 3.745, 18.02], [1.62, 9.054, 23.126], [7.174, 2.261, 17.663], [1.148, 3.74, 15.078], [1.62, 5.556, 23.127], [4.207, 7.307, 22.026], [10.264, 8.608, 14.423], [9.744, 9.089, 17.762], [1.62, 2.056, 23.125], [0.324, 0.309, 23.498], [3.062, 5.549, 14.382], [9.457, 3.807, 22.025], [9.456, 7.308, 22.025], [0.324, 7.311, 23.501], [0.369, 2.06, 21.541], [9.707, 3.817, 19.908], [9.711, 0.372, 19.79], [0.998, 5.828, 14.776], [5.725, 5.368, 19.451], [3.092, 9.056, 21.737], [1.818, 9.174, 17.691], [8.386, 3.928, 18.278], [8.015, 0.305, 23.548], [1.848, 2.266, 17.742], [8.711, 7.269, 18.13], [4.392, 3.771, 19.879], [2.765, 7.303, 23.55], [3.092, 2.058, 21.736], [1.762, 3.864, 19.591], [8.342, 9.057, 21.737], [2.958, 0.433, 17.825], [2.766, 3.806, 23.55], [1.788, 7.425, 19.374], [9.456, 0.307, 22.024], [9.543, 0.642, 15.818], [5.863, 1.937, 19.406], [6.938, 0.233, 19.311], [4.205, 0.307, 22.024], [5.574, 0.311, 23.498], [0.371, 5.561, 21.542], [8.342, 2.058, 21.735], [5.573, 7.31, 23.5], [0.583, 9.157, 19.406], [0.37, 9.06, 21.541], [7.868, 7.215, 16.23], [4.419, 0.339, 19.944], [6.871, 5.556, 23.126], [5.621, 9.06, 21.542], [4.744, 7.22, 19.76], [7.554, 5.806, 18.831], [8.016, 3.806, 23.549], [0.549, 2.173, 19.442], [5.824, 3.233, 16.251], [9.964, 5.595, 17.904], [0.52, 9.393, 16.021], [8.086, 9.831, 13.439], [1.748, 0.412, 19.466], [3.779, 3.237, 16.044], [8.423, 0.49, 17.891], [7.905, 0.407, 14.885], [4.524, 1.863, 17.898], [4.31, 9.272, 17.798], [1.834, 0.491, 15.991], [4.967, 6.194, 14.044], [7.014, 10.09, 16.289], [0.564, 2.095, 16.099], [3.092, 3.616, 14.213], [9.426, 7.901, 12.018], [7.626, 4.511, 16.322], [6.304, 8.383, 16.465], [1.633, 7.419, 15.941], [9.773, 2.317, 17.819]]}, "structure_after_r2SCAN": {"cell_angstrom": [10.5, 10.5, 29.0], "elements": "O Si Si O O Si Si O O Si O O Si O O O O O Si O O O O O O O O O Si O O Si O O O Si Si O O O Si O O O Si O O Si O O Si Si Si O Si O O O O Si O O Si Si Si O Si Si O O O O O O Hf O Hf Hf O O O O Hf Hf O Hf O O O O O O Hf Hf O O Hf Hf O O Hf O O Hf Hf O O O O Hf Hf O O Hf O O Hf O O O O O Hf O O Hf O Hf O Hf O O O O Hf O O O Hf O O O O Hf Sc O Sc O O O Sc Ga O O O Sc O Sc Sc O O Ga O O", "tags": "01110100000101101000111101010101000000001111011110100011100101011101100111221122212122111222121122112212222111121121112212121211122222121122112111111111111111111111", "positions_angstrom": [[0.079, 10.281, 7.802], [9.584, 9.039, 13.08], [6.5, 2.901, 13.263], [1.537, 3.442, 9.891], [1.404, 2.57, 7.598], [7.451, 2.556, 8.991], [5.028, 10.358, 7.166], [2.867, 2.865, 5.488], [10.083, 4.404, 7.822], [9.795, 4.608, 6.21], [2.537, 8.238, 8.57], [8.424, 3.505, 9.771], [1.362, 2.436, 5.976], [7.094, 6.037, 14.042], [5.788, 10.195, 11.08], [9.0, 10.304, 5.643], [5.489, 3.939, 14.0], [5.268, 10.115, 8.745], [1.043, 3.939, 8.398], [8.203, 4.44, 5.859], [8.023, 9.542, 9.416], [4.301, 5.56, 9.714], [1.76, 0.991, 10.91], [0.519, 9.289, 9.972], [4.459, 1.349, 6.862], [7.625, 3.567, 12.294], [0.972, 0.906, 5.586], [5.983, 7.788, 9.858], [0.024, 10.211, 6.164], [0.969, 6.15, 12.8], [4.045, 9.175, 6.633], [5.326, 1.264, 10.936], [6.815, 3.069, 7.642], [0.403, 8.743, 5.643], [2.076, 5.134, 8.003], [9.358, 0.05, 8.854], [3.682, 5.298, 8.225], [0.218, 3.483, 5.45], [10.279, 6.094, 5.76], [7.656, 1.917, 5.523], [5.471, 6.378, 10.586], [10.519, 10.233, 12.401], [7.137, 2.041, 14.497], [3.966, 1.889, 10.303], [0.621, 7.326, 6.383], [4.982, 6.65, 12.066], [2.685, 3.071, 12.293], [6.368, 9.358, 9.782], [2.643, 5.632, 17.674], [2.228, 7.192, 6.172], [0.455, 0.121, 10.938], [4.264, 2.882, 6.334], [7.805, 0.562, 6.388], [8.265, 0.832, 7.933], [8.039, 4.527, 11.06], [6.484, 1.78, 9.898], [6.787, 5.384, 10.532], [6.435, 10.212, 6.384], [4.238, 3.925, 7.591], [10.432, 6.524, 11.664], [4.31, 6.599, 7.471], [0.886, 6.785, 10.342], [3.308, 7.849, 7.181], [2.488, 2.447, 10.865], [1.074, 7.93, 9.245], [9.796, 0.96, 10.085], [7.058, 3.302, 6.071], [8.154, 5.813, 15.208], [5.569, 1.912, 12.377], [5.545, 3.432, 5.454], [0.199, 7.421, 7.968], [9.399, 5.321, 11.292], [9.92, 7.485, 19.751], [9.694, 5.663, 14.832], [4.39, 3.875, 21.883], [0.508, 3.878, 23.358], [5.699, 9.226, 19.296], [3.182, 7.576, 17.286], [5.805, 5.63, 21.4], [3.276, 5.625, 21.595], [2.95, 0.374, 23.406], [7.108, 8.332, 18.177], [7.054, 2.124, 22.984], [1.005, 5.684, 19.261], [8.527, 5.625, 21.596], [7.054, 9.124, 22.984], [7.144, 3.705, 19.602], [5.346, 4.739, 17.498], [4.978, 7.462, 15.848], [8.199, 7.374, 23.407], [5.759, 3.878, 23.355], [5.803, 2.128, 21.398], [3.47, 3.809, 17.905], [1.805, 9.123, 22.985], [7.346, 2.3, 17.548], [1.325, 3.794, 15.003], [1.804, 5.624, 22.986], [4.391, 7.375, 21.885], [10.373, 8.54, 14.369], [9.918, 9.145, 17.621], [1.804, 2.124, 22.984], [0.509, 0.378, 23.357], [3.221, 5.582, 14.314], [9.642, 3.875, 21.884], [9.641, 7.377, 21.884], [0.508, 7.38, 23.36], [0.554, 2.129, 21.4], [9.892, 3.89, 19.759], [9.884, 0.434, 19.641], [1.163, 5.869, 14.72], [5.912, 5.431, 19.311], [3.277, 9.124, 21.596], [1.993, 9.249, 17.57], [8.556, 3.973, 18.145], [8.2, 0.374, 23.406], [2.019, 2.322, 17.615], [8.897, 7.313, 17.986], [4.574, 3.838, 19.739], [2.949, 7.372, 23.408], [3.276, 2.127, 21.594], [1.941, 3.918, 19.47], [8.526, 9.126, 21.595], [3.126, 0.499, 17.693], [2.95, 3.874, 23.409], [1.966, 7.485, 19.225], [9.64, 0.376, 21.882], [9.712, 0.673, 15.652], [6.041, 1.991, 19.279], [7.113, 0.276, 19.18], [4.39, 0.376, 21.883], [5.758, 0.379, 23.356], [0.556, 5.63, 21.401], [8.527, 2.126, 21.594], [5.758, 7.378, 23.359], [0.754, 9.22, 19.27], [0.555, 9.128, 21.4], [8.034, 7.224, 16.09], [4.596, 0.4, 19.799], [7.055, 5.624, 22.985], [5.805, 9.128, 21.401], [4.906, 7.278, 19.607], [7.74, 5.854, 18.686], [8.2, 3.874, 23.408], [0.724, 2.232, 19.304], [5.976, 3.257, 16.165], [10.15, 5.652, 17.743], [0.697, 9.436, 15.896], [8.169, 9.754, 13.377], [1.92, 0.476, 19.338], [3.942, 3.245, 15.932], [8.595, 0.529, 17.779], [8.061, 0.407, 14.777], [4.707, 1.926, 17.771], [4.481, 9.329, 17.661], [1.998, 0.55, 15.859], [5.124, 6.233, 13.995], [7.208, 10.103, 16.197], [0.719, 2.136, 15.978], [3.238, 3.649, 14.136], [9.512, 7.829, 11.982], [7.782, 4.529, 16.195], [6.492, 8.401, 16.35], [1.812, 7.489, 15.841], [9.942, 2.357, 17.677]]}, "run_times": ["melt and quench of 2 cells with the learned potential PET-MAD, 64 runs (164 atoms): 4,152 to 5,146 s each on 4 vCPUs (AMD EPYC).", "r²SCAN relaxation, 127 runs (164 atoms): 97 to 1,127 s each on 16 vCPUs (AMD EPYC, Intel Xeon).", "HSE06 single point, 4 runs (164 atoms): 407 to 981 s each on 16 vCPUs (AMD EPYC, Intel Xeon)."]}